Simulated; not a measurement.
{"step": "Ge• + H₂O → Ge–OH + H", "site": "a dangling bond on Ge, backed by two Si and one Ge", "place": "1.4 Å into the Si₀.₅Ge₀.₅ from interface 1, relaxed Si₀.₅Ge₀.₅(001) under SiO₂", "stack": "SiO₂ on relaxed Si₀.₅Ge₀.₅(001)", "series": ["a molecule that passivates one dangling bond and frees an H atom (at H107, a dangling bond on Ge, backed by two Si and one Ge) in a stack of SiO₂ on relaxed Si₀.₅Ge₀.₅(001), by the molecule", "the step X• + H₂O → X–OH + H (X is the site's own atom), at the dangling bonds in a stack of SiO₂ on relaxed Si₀.₅Ge₀.₅(001)", "X• + H₂O → X–OH + H (X is the site's own atom), at the dangling bond that H107 leaves in a stack of SiO₂ on relaxed Si₀.₇₅Ge₀.₂₅(001), and in stacks of the same bonding, by the channel's share of Ge"], "model": "The clean cell has 212 atoms and is 11.1 × 11.1 Å in the plane. It repeats 18 Å of Si₀.₅Ge₀.₅ and 12 Å of amorphous SiO₂, with no vacuum. In the plane the Si₀.₅Ge₀.₅ has r²SCAN's lattice constant (a = 5.550 Å). The alloy is ordered, but its atoms that bond to the film's anions are all Si, and those that bear H are Ge. Its band edges are those of a 16-atom cell, which in r²SCAN lay within 0.06 eV (about 10% of the gap) of the mean of six random 64-atom ones. The film is one small, fully bonded network of about 2.2 g/cm³, which stands in for the glass. The channel's atoms with one, two and three bonds to O number 5, 2 and 1 at interface 1, and 4, 3 and 2 at interface 2. The cell is one of 48 networks that were annealed by switching bonds under a model of springs, with four H atoms on chosen sorts of site. The learned potential PET-MAD relaxed the lowest, and r²SCAN chose among eight for a low energy, a clean gap, a small field in the channel and a usual density. The cell was aged until 47 anneals and pushes with PET-MAD proposed nothing that r²SCAN put 0.01 eV lower. r²SCAN then relaxed its atoms and its period. A real interface has many local structures, and this is only one.", "method": "Plane-wave PAW DFT in our DFT code, with waves that fade out about a cutoff of 510 eV and end at 561, the one k-point (¼, ¼, ¼) and 0.01 eV of Gaussian smearing. A model of springs sketched routes for this step, with its possible partners and the sides from which they meet. PET-MAD and another learned potential followed those, and proposed 8 routes. The meta-GGA r²SCAN took a single point at each one's top, and relaxed the ends of the lowest 5, with all atoms free in a fixed lattice. It ran a climbing-image nudged elastic band of five inner images on 1 of them. The screened hybrid HSE06 then relaxed that route's ends and band again. The values in the double range-separated hybrid HISS and the long-range corrected hybrid LC-ωPBE are single points on HSE06's structures. The values in r²SCAN+rVV10 and the GGA RPBE are single points on r²SCAN's structures. The periodic images of each stage's fitted dipole are removed by this study's own model of layered dielectrics. Every functional's start, top and end were solved with a search for lower electronic states. This is one step at one site of one model, and another mechanism can be lower. The energies have no vibrations, tunnelling or temperature.", "known_errors": "Against 10 measured activation energies of H₂'s reaction with dangling bonds and of the H's loss, with zero-point terms, HSE06 was 0.35 eV off on average (16% of their size). That missed our marks, but beat predicting no change between like cases. The others' mean misses were: HISS 0.36 eV (17%), r²SCAN 0.39 eV (18%). At the Si and Ge of a channel, its barriers counted from H₂ in the gas were on average 0.33 eV too low (21%), and its energies to free an H atom 0.48 eV too high (18%). Some of the measured barriers count from H₂ dissolved in the oxide, which could move that first error by 0.1 eV (6%) either way. Those are all in Si, SiGe, SiC or SiO₂, and no other material's, passivant's or step's energy was checked. In 162 cases drawn at random, a wider search from another seed found a top over 0.1 eV lower in r²SCAN for 11, by up to 1.05 eV (65% of its barrier). In 124 cases, VASP's r²SCAN barrier on the same structures differed by 0.01 eV on average (0.9%). A site alone was relaxed once from the clean stack's structure, with no search for lower forms. ", "notes": ["In HSE06 and r²SCAN the H that is given off ends bonded to Si92, and not as a free atom.", "In r²SCAN the path passes a well of at least 0.27 eV, so it is more than one step, and only one of its tops was climbed."], "conventions": "The reaction energy is the end's less the start's. Each is this route's own local minimum, with the reactants or the products side by side, and their lowest form can lie well under it. Atoms keep their numbers in the clean stack, but for added ones and the site's own H, which follow those, and z runs across the layers. Each near atom is given in one periodic image, so a bond may cross the cell's edge. An IAO charge is an atom's charge in our DFT code's intrinsic atomic orbitals.", "bonds_in_HSE06": {"broken": ["Si83–Si92", "O213–H215"], "formed": ["Si92–H215", "Ge100–O213"]}, "barrier_eV": {"HSE06": 1.64, "HISS": 1.8, "LC-ωPBE": 1.73, "r²SCAN": 1.57, "r²SCAN+rVV10": 1.57, "RPBE": 1.46}, "reverse_barrier_eV": {"HSE06": 0.82, "HISS": 1.0, "LC-ωPBE": 1.02, "r²SCAN": 0.84, "r²SCAN+rVV10": 0.84, "RPBE": 0.65}, "reaction_energy_eV": {"HSE06": 0.82, "HISS": 0.8, "LC-ωPBE": 0.71, "r²SCAN": 0.72, "r²SCAN+rVV10": 0.73, "RPBE": 0.8}, "eV over the neutral dangling bond alone and H₂O in the gas": {"start": {"HSE06": 0.2, "HISS": 0.12, "LC-ωPBE": 0.2, "r²SCAN": -0.03, "r²SCAN+rVV10": -0.24, "RPBE": 0.72}, "top": {"HSE06": 1.83, "HISS": 1.92, "LC-ωPBE": 1.93, "r²SCAN": 1.54, "r²SCAN+rVV10": 1.33, "RPBE": 2.18}, "end": {"HSE06": 1.01, "HISS": 0.92, "LC-ωPBE": 0.91, "r²SCAN": 0.7, "r²SCAN+rVV10": 0.49, "RPBE": 1.52}}, "agreement_of_the_functionals": {"spread_of_the_barrier": "0.34 eV, or 21% of HSE06's barrier", "all_give_the_reaction_energy_one_sign": true}, "paths": {"HSE06": {"distance_along_it_angstrom": [0.0, 2.13, 3.08, 5.52, 7.6, 9.95, 11.42], "uncorrected_energy_eV": [0.0, 0.02, 0.1, 0.01, 0.09, 1.64, 0.82], "lengths_angstrom": {"Si83–Si92": [2.34, 2.35, 2.34, 2.35, 2.34, 2.41, 3.02], "Si92–H215": [3.62, 3.43, 3.93, 3.7, 3.43, 1.83, 1.51], "Ge100–O213": [2.94, 3.22, 2.68, 3.07, 2.71, 1.87, 1.8], "O213–H215": [0.97, 0.96, 0.96, 0.96, 0.97, 1.4, 2.97]}}, "r²SCAN": {"distance_along_it_angstrom": [0.0, 2.2, 3.36, 5.46, 8.06, 9.8, 11.23], "uncorrected_energy_eV": [0.0, 0.06, 0.27, 0.0, 0.25, 1.57, 0.72], "lengths_angstrom": {"Si83–Si92": [2.35, 2.35, 2.35, 2.35, 2.34, 2.42, 3.0], "Si92–H215": [3.66, 3.67, 3.99, 3.65, 3.22, 1.85, 1.52], "Ge100–O213": [2.98, 2.9, 2.75, 2.94, 2.46, 1.88, 1.81], "O213–H215": [0.97, 0.96, 0.97, 0.97, 0.96, 1.4, 2.95]}}}, "hydrogen's_vibrations_in_r²SCAN": {"moving_atoms_with_all_others_held": ["H215"], "harmonic_modes_per_cm": {"start": [576, 1151, 3573], "top": ["1217i", 685, 927], "end": [594, 710, 1973]}, "zero_point_energy_to_add_eV": {"barrier": {"H": -0.229, "D": -0.162}, "reverse_barrier": {"H": -0.103, "D": -0.073}, "reaction_energy": {"H": -0.125, "D": -0.089}}}, "rates": {"about": "Estimates as (kT/h) exp(−barrier/kT), with any zero-point term above, and with no entropy or tunnelling. They are for atoms that already lie as at that end, so the supply of a reactant isn't in them. A barrier under 0.15 eV has none, nor has a path with no top between its ends, or an end that is held or that lies over a dip. The isotope ratio is from the harmonic partition functions of the modes above. An error of 0.1 eV is a factor of 18 at 125 °C, and of 6 at 400 °C.", "forward at 125 °C": {"log10_per_second": {"HSE06": -4.9, "HISS": -7.0, "LC-ωPBE": -6.1, "r²SCAN": -4.1, "r²SCAN+rVV10": -4.1, "RPBE": -2.7}, "spread_in_decades": 4.3, "rate_over_that_with_D_for_every_moving_H": 7.0}, "forward at 400 °C": {"log10_per_second": {"HSE06": 2.6, "HISS": 1.4, "LC-ωPBE": 1.9, "r²SCAN": 3.1, "r²SCAN+rVV10": 3.1, "RPBE": 3.9}, "spread_in_decades": 2.5, "rate_over_that_with_D_for_every_moving_H": 3.2}, "reverse at 125 °C": {"log10_per_second": {"HSE06": 3.8, "HISS": 1.6, "LC-ωPBE": 1.3, "r²SCAN": 3.6, "r²SCAN+rVV10": 3.6, "RPBE": 6.0}, "spread_in_decades": 4.7, "rate_over_that_with_D_for_every_moving_H": 2.6}, "reverse at 400 °C": {"log10_per_second": {"HSE06": 7.8, "HISS": 6.4, "LC-ωPBE": 6.3, "r²SCAN": 7.6, "r²SCAN+rVV10": 7.6, "RPBE": 9.1}, "spread_in_decades": 2.8, "rate_over_that_with_D_for_every_moving_H": 1.8}}, "electrons_in_HSE06": {"gap of Si₀.₅Ge₀.₅, eV": 0.93, "start": {"iao_charges": {"O213": -0.77, "H214": 0.38, "H215": 0.38, "Ge100": 0.0}, "hirshfeld_spins": {"Ge100": 0.48}, "localised orbitals over the valence edge of Si₀.₅Ge₀.₅": [{"eV": -0.09, "spin": "up", "filling": 1.0, "largest_shares": {"Ge100": 0.37, "Ge93": 0.07}}, {"eV": 1.1, "spin": "down", "filling": 0.0, "largest_shares": {"Ge100": 0.23, "Si92": 0.05, "Ge93": 0.05, "Si97": 0.04}}]}, "top": {"iao_charges": {"O213": -0.72, "H214": 0.38, "H215": 0.14, "Ge100": 0.33}, "hirshfeld_spins": {"H215": 0.17, "Ge100": 0.11, "Si92": 0.1, "O213": 0.09}, "localised orbitals over the valence edge of Si₀.₅Ge₀.₅": [{"eV": 0.56, "spin": "up", "filling": 1.0, "largest_shares": {"H215": 0.19, "Si83": 0.11, "Ge100": 0.1, "Si99": 0.08}}]}, "end": {"iao_charges": {"O213": -0.79, "H214": 0.37, "H215": -0.09, "Ge100": 0.39}, "hirshfeld_spins": {"Si83": 0.41, "Si92": 0.08}}}, "ends_in_HSE06": {"start": [{"atom": "O213", "bonds_angstrom": {"H214": 0.963, "H215": 0.965}, "bond_angles_degrees": [104.6]}, {"atom": "H214", "bonds_angstrom": {"O213": 0.963}}, {"atom": "H215", "bonds_angstrom": {"O213": 0.965}}, {"atom": "Ge100", "bonds_angstrom": {"Si92": 2.375, "Si97": 2.443, "Ge93": 2.452}, "bond_angles_degrees": [100.9, 107.8, 118.4]}], "end": [{"atom": "O213", "bonds_angstrom": {"H214": 0.964, "Ge100": 1.803}, "bond_angles_degrees": [115.1]}, {"atom": "H214", "bonds_angstrom": {"O213": 0.964}}, {"atom": "H215", "bonds_angstrom": {"Si92": 1.515}}, {"atom": "Ge100", "bonds_angstrom": {"O213": 1.803, "Si92": 2.366, "Si97": 2.428, "Ge93": 2.48}, "bond_angles_degrees": [90.8, 96.3, 110.3, 117.1, 117.1, 122.4]}]}, "near_atoms_in_HSE06_angstrom": {"start": {"H215": [-1.23, 0.25, 1.84], "O213": [-0.76, 1.08, 1.96], "Si92": [-0.7, 0.1, -1.74], "H214": [-1.41, 1.77, 1.76], "Ge100": [0.44, 1.86, -0.62], "Si99": [-2.53, -0.7, -0.45], "O182": [-2.35, -0.89, 1.21], "O201": [3.06, 0.05, 0.83], "Ge84": [0.74, -1.31, -3.03], "O189": [-0.07, -3.34, 0.86], "O156": [1.85, 1.26, 2.87], "Ge95": [2.18, -2.57, -1.54], "O185": [0.59, -0.94, 3.59], "Si97": [-1.3, 3.57, -0.54], "Si83": [-1.91, 1.48, -3.21], "O195": [-1.53, 3.53, 1.12], "Si123": [3.26, 0.69, 2.31], "Ge93": [2.41, 2.84, -1.69], "Si113": [-3.05, -1.83, 2.33], "Si98": [0.88, -4.15, -0.25], "Si124": [1.02, 0.55, 4.07], "O183": [0.99, 4.19, 1.26], "Si117": [-0.4, 4.23, 2.07], "O203": [-0.22, 1.35, 4.7], "O190": [-2.68, -1.32, 3.81], "O154": [-4.57, 1.47, 0.98], "O165": [-0.13, 3.66, 3.53], "Ge82": [0.93, 4.27, -3.06], "Si132": [-0.79, 2.86, 4.76], "O198": [-2.39, 2.99, 4.52]}, "top, those over 0.1 Å from the start": {"H215": [0.0, 0.0, 0.0], "O213": [0.18, 1.14, 0.8], "H214": [0.88, 1.21, 1.47], "Ge100": [0.34, 2.03, -0.84], "O182": [-2.37, -0.77, 1.24], "Si97": [-1.4, 3.68, -0.58], "O203": [-0.24, 1.32, 4.57]}, "end, those over 0.1 Å from the start": {"H215": [0.34, -0.88, -0.19], "O213": [0.03, 1.76, 1.13], "Si92": [-0.42, -0.17, -1.29], "H214": [0.82, 1.49, 1.61], "Ge100": [0.25, 2.0, -0.64], "O182": [-2.42, -0.8, 1.26], "Si97": [-1.45, 3.74, -0.65], "O195": [-1.69, 3.73, 0.99], "Si124": [1.08, 0.49, 4.14], "O183": [0.91, 4.28, 1.14], "Si117": [-0.48, 4.19, 1.97], "O203": [-0.22, 1.3, 4.61], "O165": [-0.16, 3.56, 3.41]}}, "run_times": ["r²SCAN relaxation in our DFT code (212 atoms): 49 s on 16 vCPUs (AMD EPYC).", "r²SCAN single point with a search for lower states in our DFT code, 5 runs (211 to 214 atoms): 142 to 563 s each on 16 vCPUs (AMD EPYC, Intel Xeon, Intel Xeon 6975P-C).", "sketches of the reaction's routes from a model of springs: 3 s on 2 vCPUs (Intel Xeon).", "searches for saddles and their ends with a learned potential, and not DFT (214 atoms): 124 s on one shared H100.", "r²SCAN single point in our DFT code, 8 runs (214 atoms): 71 to 174 s each on 16 vCPUs (AMD EPYC, AMD EPYC 9755, Intel Xeon 6975P-C, Intel Xeon Platinum 8488C).", "r²SCAN relaxation of a reaction's end in our DFT code, 11 runs (211 to 214 atoms): 120 to 533 s each on 16 vCPUs (AMD EPYC, AMD EPYC 9755, Intel Xeon, Intel Xeon 6975P-C).", "search of the reaction's routes with the learned potential PET-MAD (214 atoms): 768 s on 16 vCPUs (Intel Xeon).", "r²SCAN elastic band in our DFT code (214 atoms): 2,585 s on 32 vCPUs (Intel Xeon).", "HSE06 relaxation in our DFT code (212 atoms): 384 s on 16 vCPUs (AMD EPYC).", "HSE06 single point with a search for lower states in our DFT code, 4 runs (212 to 214 atoms): 36 to 49 s each on one H100.", "HSE06 relaxation of a reaction's end in our DFT code, 2 runs (214 atoms): 1,440 to 1,569 s each on 16 vCPUs (Intel Xeon).", "HSE06 elastic band in our DFT code (214 atoms): 7,593 s on 32 vCPUs (AMD EPYC).", "HSE06 relaxation of a reaction's end in our DFT code (211 atoms): 22 s on one H200.", "HSE06 single point with a search for lower states in our DFT code (211 atoms): 31 s on one H200.", "HISS single point with a search for lower states in our DFT code, 3 runs (214 atoms): 48 to 61 s each on one H100.", "HISS single point with a search for lower states in our DFT code, 2 runs (211 to 212 atoms): 48 to 56 s each on one H200.", "RPBE single point with a search for lower states in our DFT code, 5 runs (211 to 214 atoms): 116 to 181 s each on 16 vCPUs (AMD EPYC, Intel Xeon).", "r²SCAN+rVV10 single point with a search for lower states in our DFT code, 5 runs (211 to 214 atoms): 106 to 317 s each on 16 vCPUs (AMD EPYC, Intel Xeon).", "LC-ωPBE single point with a search for lower states in our DFT code, 3 runs (214 atoms): 72 to 104 s each on one H100.", "LC-ωPBE single point with a search for lower states in our DFT code, 2 runs (211 to 212 atoms): 66 to 68 s each on one H200.", "r²SCAN displacements of hydrogen in our DFT code, 3 runs (214 atoms): 257 to 459 s each on 16 vCPUs (AMD EPYC)."]}